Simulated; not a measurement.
{"formula": "Co(VO)2(PO4)2", "space_group": "P2_1/c", "property": "phonon spectrum", "method": {"name": "harmonic phonons by finite displacements in r²SCAN+U", "program": "The DFT code for the forces and phonopy 4.13 for the interpolation, with our own scripts for the force constants and sums", "known_error": "In our tests of r²SCAN on magnetic insulators, mostly with a U, the highest optical frequency at Γ, without any longitudinal shift, was typically 1% from the measured one and at worst 35% (17 crystals), and the entropy, which lacks the spins' part, up to 22% too low (4)."}, "notes": ["The force constants are from frozen waves at 8 distinct wavevectors, on a superlattice that is at least 14 Å across.", "Its magnetic state has less symmetry than its space group, as has any distortion that comes with it, which can split modes, and where it makes two kinds of one named point, the softer is listed.", "The LO–TO splitting is from Born charges and ε∞ found by perturbation theory with PBEsol+U, on the crystal as relaxed in PBEsol+U, with a U of 3.32 eV on Co and 2.4 eV on V, so the longitudinal modes and the highest frequency are less sure than the rest.", "The optical frequencies at Γ are without the shift of the longitudinal modes.", "The sums over the modes are given whether or not the crystal survives to each temperature, and leave out anharmonicity, thermal expansion and the spins' part.", "An instability between the calculated wavevectors could be missed, as could a weak one to a uniform strain.", "The Debye temperature is that of a Debye spectrum with the same mean frequency, and can lie far from the usual one, which rests on the sound waves.", "The dispersion's lines are in the reciprocal axes of the conventional cell, and run from Γ up to the wave that doubles the primitive cell. A point with * is interpolated, which is least sure for the lowest branches, and can make a real mode imaginary. At ζ = 0 the longitudinal modes have their shift for that direction.", "Wavevectors q are in the reciprocal axes of the conventional cell.", "The remaining notes are on the crystal's structure and ground state.", "In our tests on oxides, the gap in r²SCAN with a U missed measured ones by 0.5 eV on average, and was about as often too wide as too narrow.", "r²SCAN+U can choose the wrong magnetic order, or give one to a crystal that really has none."], "values": {"has_imaginary_modes": false, "highest_frequency_cm-1": 1218, "optical_frequencies_at_gamma_cm-1": [92, 121, 122, 134, 142, 147, 150, 152, 155, 164, 182, 185, 188, 191, 203, 214, 215, 217, 224, 224, 230, 252, 258, 258, 263, 269, 280, 284, 290, 299, 310, 314, 315, 315, 316, 333, 341, 344, 356, 359, 361, 365, 374, 383, 384, 401, 406, 414, 415, 417, 442, 448, 462, 473, 488, 526, 559, 561, 569, 604, 605, 614, 616, 619, 623, 628, 642, 795, 796, 891, 896, 937, 948, 964, 967, 981, 1002, 1021, 1027, 1064, 1067, 1068, 1072, 1086, 1137, 1147, 1164], "highest_longitudinal_frequency_at_gamma_cm-1": 1218, "frequencies_at_zone_boundary_cm-1": {"q = (1/2, 0, 0)": [74, 81, 106, 108, 117, 130, 145, 147, 152, 152, 159, 161, 170, 172, 176, 186, 194, 195, 210, 211, 217, 221, 234, 245, 245, 246, 263, 267, 272, 274, 277, 280, 293, 296, 306, 313, 319, 321, 327, 339, 346, 350, 358, 366, 374, 389, 390, 397, 405, 408, 414, 415, 428, 429, 468, 469, 474, 476, 542, 544, 565, 569, 604, 611, 616, 616, 623, 632, 633, 636, 801, 802, 891, 907, 936, 950, 968, 975, 989, 1008, 1022, 1037, 1064, 1071, 1072, 1085, 1109, 1129, 1155, 1215], "q = (1/2, 1/2, 1/2)": [77, 77, 99, 99, 114, 114, 130, 130, 136, 136, 150, 150, 181, 181, 182, 182, 200, 200, 212, 212, 225, 225, 240, 240, 250, 250, 261, 261, 265, 265, 280, 280, 306, 306, 311, 311, 324, 324, 336, 336, 350, 350, 358, 358, 372, 372, 384, 384, 393, 393, 420, 420, 430, 430, 468, 468, 477, 477, 539, 539, 574, 574, 610, 610, 615, 615, 634, 634, 634, 634, 855, 855, 869, 869, 953, 953, 964, 964, 999, 999, 1010, 1010, 1070, 1070, 1075, 1075, 1121, 1121, 1184, 1184], "q = (1/2, 1/2, 0)": [78, 78, 103, 103, 111, 111, 129, 129, 141, 141, 150, 150, 163, 163, 188, 188, 203, 203, 224, 224, 229, 229, 243, 243, 252, 252, 270, 270, 278, 278, 285, 285, 296, 296, 304, 304, 322, 322, 327, 327, 331, 331, 362, 362, 375, 375, 380, 380, 410, 410, 420, 420, 439, 439, 473, 473, 481, 481, 540, 540, 565, 565, 593, 593, 618, 618, 629, 629, 642, 642, 800, 800, 901, 901, 961, 961, 964, 964, 987, 987, 1021, 1021, 1068, 1068, 1076, 1076, 1119, 1119, 1190, 1190], "q = (0, 0, 1/2)": [86, 86, 103, 103, 117, 117, 136, 136, 139, 140, 150, 150, 175, 175, 188, 189, 201, 202, 208, 208, 220, 220, 231, 231, 248, 248, 254, 254, 269, 269, 294, 294, 302, 302, 321, 321, 324, 324, 329, 329, 334, 335, 352, 353, 381, 381, 392, 392, 401, 401, 415, 415, 445, 445, 463, 463, 483, 484, 545, 545, 563, 563, 597, 597, 601, 601, 632, 632, 642, 642, 856, 856, 884, 884, 941, 943, 967, 969, 1006, 1006, 1037, 1038, 1066, 1067, 1071, 1071, 1114, 1114, 1184, 1185], "q = (0, 1/2, 0)": [87, 87, 93, 93, 111, 111, 129, 129, 142, 142, 169, 169, 171, 171, 181, 181, 195, 195, 202, 202, 222, 222, 243, 243, 246, 246, 256, 256, 271, 271, 280, 280, 301, 301, 307, 307, 322, 322, 341, 341, 349, 349, 367, 367, 379, 379, 384, 384, 405, 405, 420, 420, 435, 435, 472, 472, 488, 488, 538, 538, 565, 565, 599, 599, 618, 618, 632, 632, 637, 637, 796, 796, 896, 896, 950, 950, 974, 974, 995, 995, 1016, 1016, 1070, 1070, 1079, 1079, 1137, 1137, 1174, 1174], "q = (1/2, 0, 1/2)": [89, 89, 108, 108, 122, 123, 136, 136, 152, 152, 163, 163, 180, 180, 191, 191, 194, 194, 200, 201, 208, 208, 228, 228, 240, 240, 252, 252, 268, 268, 290, 290, 295, 295, 305, 305, 333, 333, 345, 346, 354, 355, 361, 361, 371, 371, 388, 389, 394, 394, 418, 418, 438, 438, 465, 465, 485, 486, 541, 541, 563, 564, 603, 603, 611, 611, 628, 628, 639, 639, 855, 855, 868, 869, 943, 945, 975, 975, 1006, 1007, 1017, 1018, 1068, 1068, 1079, 1079, 1143, 1143, 1159, 1159], "q = (0, 1/2, 1/2)": [98, 98, 121, 121, 125, 125, 138, 138, 151, 151, 157, 157, 177, 177, 185, 185, 188, 188, 195, 195, 210, 210, 235, 235, 250, 250, 255, 255, 270, 270, 289, 289, 302, 302, 307, 307, 315, 315, 329, 329, 359, 359, 365, 365, 367, 367, 389, 389, 398, 398, 413, 413, 436, 436, 472, 472, 477, 477, 551, 551, 557, 557, 608, 608, 619, 619, 631, 631, 631, 631, 865, 865, 869, 869, 958, 958, 960, 960, 998, 998, 1015, 1015, 1070, 1070, 1076, 1076, 1150, 1150, 1157, 1157]}, "dispersion_cm-1": {"(ζ, 0, 0)": {"ζ = 0": [0, 0, 0, 92, 121, 122, 134, 142, 147, 150, 152, 155, 164, 182, 185, 188, 191, 203, 214, 215, 217, 224, 224, 230, 252, 257, 258, 263, 269, 280, 284, 290, 300, 310, 314, 315, 315, 317, 333, 342, 344, 356, 361, 363, 374, 381, 383, 384, 401, 406, 414, 415, 442, 448, 462, 473, 473, 510, 526, 559, 561, 569, 605, 608, 614, 616, 619, 623, 628, 642, 795, 807, 891, 896, 937, 948, 964, 970, 1002, 1021, 1027, 1029, 1064, 1068, 1072, 1086, 1117, 1137, 1147, 1211], "ζ = 1/4*": [47, 57, 95, 100, 118, 130, 137, 140, 141, 152, 160, 167, 168, 174, 182, 184, 196, 203, 208, 217, 220, 229, 229, 233, 236, 247, 255, 263, 273, 274, 285, 289, 292, 302, 308, 309, 325, 328, 330, 334, 341, 352, 363, 368, 368, 383, 386, 389, 393, 406, 411, 424, 434, 452, 468, 472, 476, 485, 540, 550, 560, 570, 602, 611, 615, 618, 625, 626, 628, 638, 797, 805, 891, 901, 936, 949, 968, 969, 1004, 1004, 1025, 1034, 1066, 1069, 1072, 1085, 1120, 1124, 1155, 1213], "ζ = 1/2": [74, 81, 106, 108, 117, 130, 145, 147, 152, 152, 159, 161, 170, 172, 176, 186, 194, 195, 210, 211, 217, 221, 234, 245, 245, 246, 263, 267, 272, 274, 277, 280, 293, 296, 306, 313, 319, 321, 327, 339, 346, 350, 358, 366, 374, 389, 390, 397, 405, 408, 414, 415, 428, 429, 468, 469, 474, 476, 542, 544, 565, 569, 604, 611, 616, 616, 623, 632, 633, 636, 801, 802, 891, 907, 936, 950, 968, 975, 989, 1008, 1022, 1037, 1064, 1071, 1072, 1085, 1109, 1129, 1155, 1215]}, "(0, ζ, 0)": {"ζ = 0": [0, 0, 0, 92, 121, 122, 135, 142, 147, 150, 152, 155, 164, 182, 185, 188, 191, 203, 214, 215, 218, 224, 226, 230, 252, 258, 259, 263, 269, 280, 284, 291, 299, 311, 314, 315, 316, 324, 333, 341, 344, 356, 359, 361, 365, 374, 383, 384, 401, 406, 415, 417, 437, 448, 454, 473, 487, 503, 532, 559, 561, 569, 604, 605, 614, 616, 620, 623, 631, 642, 795, 797, 891, 898, 937, 964, 967, 979, 981, 1002, 1021, 1027, 1067, 1068, 1072, 1086, 1126, 1147, 1164, 1176], "ζ = 1/4*": [49, 51, 67, 108, 111, 122, 129, 134, 140, 152, 158, 158, 164, 176, 186, 188, 197, 204, 206, 210, 212, 227, 228, 236, 249, 256, 262, 262, 271, 273, 280, 285, 300, 301, 309, 313, 315, 330, 333, 342, 352, 354, 364, 367, 367, 377, 379, 387, 401, 409, 413, 424, 433, 442, 463, 473, 485, 498, 533, 550, 563, 568, 599, 603, 613, 618, 626, 631, 633, 640, 795, 796, 893, 898, 941, 959, 970, 977, 986, 1001, 1018, 1022, 1067, 1069, 1076, 1082, 1130, 1143, 1168, 1175], "ζ = 1/2": [87, 87, 93, 93, 111, 111, 129, 129, 142, 142, 169, 169, 171, 171, 181, 181, 195, 195, 202, 202, 222, 222, 243, 243, 246, 246, 256, 256, 271, 271, 280, 280, 301, 301, 307, 307, 322, 322, 341, 341, 349, 349, 367, 367, 379, 379, 384, 384, 405, 405, 420, 420, 435, 435, 472, 472, 488, 488, 538, 538, 565, 565, 599, 599, 618, 618, 632, 632, 637, 637, 796, 796, 896, 896, 950, 950, 974, 974, 995, 995, 1016, 1016, 1070, 1070, 1079, 1079, 1137, 1137, 1174, 1174]}, "(0, 0, ζ)": {"ζ = 0": [0, 0, 0, 92, 121, 122, 134, 142, 147, 150, 152, 155, 171, 182, 188, 188, 191, 203, 214, 215, 217, 224, 230, 230, 252, 257, 258, 263, 270, 280, 284, 290, 299, 310, 314, 315, 315, 318, 333, 343, 344, 356, 361, 365, 374, 379, 383, 384, 401, 406, 414, 415, 442, 442, 448, 462, 473, 489, 526, 559, 561, 569, 605, 605, 614, 616, 619, 623, 628, 642, 795, 884, 891, 896, 937, 948, 964, 968, 1002, 1021, 1027, 1048, 1064, 1068, 1068, 1072, 1086, 1137, 1147, 1209], "ζ = 1/4*": [50, 54, 80, 96, 118, 123, 128, 139, 142, 149, 154, 160, 166, 173, 181, 194, 201, 203, 212, 214, 218, 224, 229, 236, 242, 249, 259, 261, 269, 277, 285, 291, 295, 307, 313, 314, 318, 327, 337, 337, 340, 350, 354, 362, 371, 382, 386, 388, 396, 409, 414, 415, 443, 444, 455, 464, 477, 488, 533, 554, 561, 568, 596, 601, 608, 612, 623, 632, 633, 644, 816, 883, 885, 889, 938, 946, 965, 969, 1002, 1014, 1033, 1043, 1066, 1066, 1070, 1072, 1096, 1129, 1161, 1202], "ζ = 1/2": [86, 86, 103, 103, 117, 117, 136, 136, 139, 140, 150, 150, 175, 175, 188, 189, 201, 202, 208, 208, 220, 220, 231, 231, 248, 248, 254, 254, 269, 269, 294, 294, 302, 302, 321, 321, 324, 324, 329, 329, 334, 335, 352, 353, 381, 381, 392, 392, 401, 401, 415, 415, 445, 445, 463, 463, 483, 484, 545, 545, 563, 563, 597, 597, 601, 601, 632, 632, 642, 642, 856, 856, 884, 884, 941, 943, 967, 969, 1006, 1006, 1037, 1038, 1066, 1067, 1071, 1071, 1114, 1114, 1184, 1185]}}, "density_of_states": {"bin_width_cm-1": 100, "percent_of_modes": [3, 16, 18, 17, 10, 5, 8, 0, 4, 6, 8, 4, 0]}, "mean_frequency_cm-1": 481, "mean_frequency_by_element_cm-1": {"Co": 208, "V": 345, "P": 644, "O": 503}, "debye_temperature_of_the_mean_frequency_K": 923, "widest_gap_cm-1": 149, "branch_groups": [{"branches": 58, "range_cm-1": [0, 512], "kinetic_energy_percent": {"O": 65, "V": 18, "Co": 10}}, {"branches": 4, "range_cm-1": [526, 574], "kinetic_energy_percent": {"O": 64, "P": 30}}, {"branches": 8, "range_cm-1": [592, 646], "kinetic_energy_percent": {"O": 65, "P": 27}}, {"branches": 4, "range_cm-1": [795, 907], "kinetic_energy_percent": {"O": 75, "V": 20}}, {"branches": 8, "range_cm-1": [936, 1047], "kinetic_energy_percent": {"O": 71, "P": 27}}, {"branches": 8, "range_cm-1": [1063, 1218], "kinetic_energy_percent": {"O": 73, "P": 26}}], "zero_point_energy_meV_per_atom": 89.5, "vibrational_free_energy_meV_per_atom": {"50 K": 89, "100 K": 88, "200 K": 82, "298 K": 69, "600 K": -2, "1000 K": -148}, "vibrational_entropy_J_per_K_mol_atoms": {"50 K": 0.7, "100 K": 3.2, "200 K": 9.7, "298 K": 15.5, "600 K": 29.0, "1000 K": 40.7}, "isochoric_heat_capacity_J_per_K_mol_atoms": {"50 K": 1.8, "100 K": 6.1, "200 K": 12.7, "298 K": 16.5, "600 K": 21.7, "1000 K": 23.6}, "isochoric_specific_heat_at_298_K_J_per_g_K": 0.646, "mean_on_site_force_constant_N_per_m": {"Co": 184, "V": 488, "P": 977, "O": 335}, "rms_displacement_along_one_axis_at_298_K_Å": {"Co": 0.076, "V": 0.064, "P": 0.062, "O": 0.09}, "rms_displacement_along_one_axis_at_0_K_Å": {"Co": 0.041, "V": 0.037, "P": 0.038, "O": 0.058}, "rms_displacement_by_axis_at_298_K_Å": {"Co": {"a": 0.073, "b": 0.069, "c": 0.082}, "V": {"a": 0.062, "b": 0.063, "c": 0.067}, "P": {"a": 0.061, "b": 0.06, "c": 0.068}, "O": {"a": 0.091, "b": 0.084, "c": 0.092}}}, "structure": {"cell": {"a": 7.289, "b": 7.304, "c": 7.356, "beta": 119.97}, "sites": [["Co", "2a", 0, 0, 0], ["V", "4e", 0.2623, 0.2228, 0.4611], ["P", "4e", 0.252, 0.6234, 0.249], ["O", "4e", 0.0538, 0.7489, 0.1452], ["O", "4e", 0.2274, 0.0027, 0.9058], ["O", "4e", 0.2358, 0.1609, 0.2328], ["O", "4e", 0.2658, 0.5083, 0.0849], ["O", "4e", 0.4406, 0.7512, 0.3601]], "relaxed_in": "r²SCAN+U (U = 2.3 eV on Co and 1 eV on V)", "starting_structure": "a calculated one from the Materials Project"}, "ground_state": {"method": "r²SCAN+U", "program": "dft", "energy_above_hull_meV_per_atom": 0, "magnetic_order": "antiferromagnetic"}, "notes_on_the_results": {"notes": ["The zone's boundary is listed only where a wave doubles the cell. The softest mode there has 38% of its kinetic energy on O, 25% on V, 25% on Co and 13% on P, and moves the atoms mostly along c.", "The forces are those of its calculated antiferromagnetic order at 0 K."]}, "run_times": {"this_property": ["r²SCAN+U single point, 407 runs (spin-polarised): from 2.3 min (60 atoms, 64 k-points) to 13 min (120 atoms, 32 k-points) on 16 vCPUs, summing to 38 h.", "PBEsol+U single point, 3 runs (60 atoms, spin-polarised): from 35 s (18 k-points) to 94 s (60 k-points) on 16 vCPUs (AMD EPYC), summing to 2.8 min.", "PBEsol+U search for the lowest filling of the orbitals (60 atoms, 4 k-points, spin-polarised, light settings): 1.9 min on 16 vCPUs (AMD EPYC).", "PBEsol+U relaxation (60 atoms, 18 k-points, spin-polarised, 7 steps): 70 s on 16 vCPUs (AMD EPYC).", "PBEsol+U single point with band energies, 3 runs (60 atoms, 60 k-points, spin-polarised): from 1.8 min (bands at 11 k-points) to 2.9 min (bands at 38 k-points) on 16 vCPUs (AMD EPYC), summing to 7.3 min.", "PBEsol+U DFPT permittivity and Born charges with their ground state (60 atoms, 24 k-points, 96-point k-mesh for the field's response in a reduced basis, spin-polarised): 19 min on 32 vCPUs (AMD EPYC).", "phonopy, phonon spectrum and thermal properties from given force constants (30 atoms): 11 s on 4 vCPUs (AMD EPYC).", "phonopy, phonon density of states from given force constants (30 atoms): 4 s on 4 vCPUs (AMD EPYC).", "phonopy, phonon dispersion from given force constants (30 atoms): 2 s on 4 vCPUs (AMD EPYC).", "Together these used 621 vCPU-hours."]}}